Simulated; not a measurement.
{"formula": "HoRu3B2", "space_group": "P6/mmm", "property": "electric field gradients and quadrupole couplings", "method": {"name": "r²SCAN", "program": "our DFT code", "known_error": "In our tests on 74 crystals, 83 quadrupole couplings of various elements lay typically 10% from the measured ones, and within 25% four times in five, though small ones can be far off."}, "notes": ["The gradients are for atoms at rest. Vzz is the tensor's principal value of largest size. A coupling is the size of eQVzz/h, for the isotope's tabulated quadrupole moment Q (Stone, IAEA, INDC(NDS)-0833, 2021).", "In our tests on five metals of lanthanides with 4f in the core, each relaxed in both codes, our DFT code's and VASP's gradients at atoms other than the lanthanide and Pt differed by up to a quarter, and small ones and their asymmetries by more.", "Any hyperfine field from the 4f moments of Ho is left out.", "The remaining notes are on the crystal's structure and ground state.", "Ho is calculated as trivalent, with its 4f electrons held in the core, so their moment and levels are left out. Its PAW file is pslibrary's, regenerated with an added f projector that was set by agreement with VASP."], "caution": "Some of these results are doubtful; see the notes after them.", "values": {"sites": {"Ho": {"Vzz_1e21_V_per_m2": null}, "Ru": {"Vzz_1e21_V_per_m2": -6.79, "asymmetry": 0.76, "isotope": "101Ru", "quadrupole_coupling_size_MHz": 75.6, "highest_NQR_line_MHz": 20.8}, "B": {"Vzz_1e21_V_per_m2": -0.18, "asymmetry": 0.0, "Vzz_axis": "along c", "isotope": "11B", "quadrupole_coupling_size_MHz": 0.173, "highest_NQR_line_MHz": 0.086}}}, "structure": {"cell": {"a": 5.461, "c": 3.014}, "sites": [["Ho", "1a", 0, 0, 0], ["Ru", "3g", 0.5, 0, 0.5], ["B", "2c", "1/3", "2/3", 0]], "relaxed_in": "r²SCAN", "starting_structure": "a measured one from the Crystallography Open Database"}, "ground_state": {"method": "r²SCAN", "program": "our DFT code", "energy_above_hull_meV_per_atom": 0, "magnetic_order_without_4f_moments": "none"}, "notes_on_the_results": {"notes": ["In 10²¹ V/m², Vzz comes out as +21.0 (asymmetry 0.00) at Ho. That isn't given as a value, since the 4f electrons are frozen as a round shell, which leaves out their own gradient.", "By Löwdin's projections, B's p orbital along the axis of Vzz holds 0.84 electrons, and the two across it 0.84 each on average. These counts move charge from anions to cations, so they compare only between sites with like neighbours, and to about 0.03 electron. In our tests an imbalance of under 0.2 electron followed the gradient poorly.", "At Ru, a coarser mesh of k-points may change the gradient by up to a quarter, or by 0.04 × 10²¹ V/m² where it is small."]}, "run_times": {"this_property": ["Our DFT code, r²SCAN single point with electric field gradients, 2 runs (6 atoms): 17 s (3,024 k-points) and 27 s (6,075 k-points) on 4 vCPUs (AMD EPYC).", "Our DFT code, r²SCAN single point (6 atoms, 1,296 k-points): 12 s on 4 vCPUs (AMD EPYC).", "Together these used 3.7 vCPU-minutes."]}}